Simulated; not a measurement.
{"formula": "CaCu5In", "space_group": "R-3m", "property": "optical response and colour of a metal", "method": {"name": "r²SCAN", "program": "dft", "known_error": "In our tests on 21 metals, its reflectance near 633 nm missed the measured one by 4 percentage points in the median, but by 19 to 28 in copper, TiN and AuAl₂, and in an earlier test by 38 in VN."}, "notes": ["The spectrum is that of independent particles, without local fields or spin–orbit coupling. The free electrons' damping isn't calculated, but taken as 0.1 eV. The transitions between bands are smeared by 0.1 eV, and their lifetimes, which would smooth peaks and dips, are left out.", "A reflectance is a flat surface's at normal incidence, and the colour is that of its mirror reflection in daylight. They and ε are means over polarisations. The film is free-standing and has that mean ε, and the sunlight is AM1.5G. The sphere is far smaller than the wavelength, and a value for a range is a mean over photon energy.", "r²SCAN puts the filled d bands of Cu too high, so any transitions from them begin too low, in a true metal by some tenths of an eV.", "The lowest plasmon is taken as the first energy at which ε₁ rises through zero with an ε₂ under 2, or under 5 if that zero is sharp. The strongest peak of energy loss can lie far higher. Over 8 eV ε₁ often grazes zero, so the plasmon can be many eV wide, and another zero could have counted. Its energy hasn't been tested against measurement."], "structure": {"cell": {"a": 4.995, "c": 30.068}, "sites": [["Ca", "3a", 0, 0, 0], ["Ca", "3b", 0, 0, 0.5], ["Cu", "6c", 0, 0, 0.1662], ["Cu", "6c", 0, 0, 0.3019], ["Cu", "18h", 0.166, 0.834, 0.901], ["In", "6c", 0, 0, 0.3893]], "relaxed_in": "r²SCAN", "starting_structure": "a calculated one, made by putting other elements into a structure from the Materials Project or the Crystallography Open Database and relaxing it with the learned potential PET-OMat"}, "values": {"unscreened_plasma_energy_of_free_electrons_eV": 4.71, "least_unscreened_plasma_energy_over_polarisations_eV": 4.1, "polarisation_of_plasmon_and_onset": "along c", "lowest_plasmon_eV": 11.51, "interband_onset_eV": null, "reflectance_percent": {"450 nm": 56, "550 nm": 65, "633 nm": 74, "650 nm": 75}, "permittivity_at_633_nm": {"ε1": -14, "ε2": 11}, "interband_ε2": {"0.5 eV": 129, "0.75 eV": 78, "1 eV": 49, "1.25 eV": 30, "1.5 eV": 22, "2 eV": 10, "3 eV": 9.3, "5 eV": 4.4}, "plasmonic_quality_−ε1/ε2_at_633_nm": 1.3, "colour_CIELAB": {"L*": 85, "a*": 5, "b*": 9, "C*": 10}, "sunlight_absorbed_by_an_opaque_piece_percent": 27, "daylight_through_a_10_nm_film_percent": 37, "width_of_hyperbolic_range_eV": 0.0, "absorption_of_a_small_sphere_in_water_um2_per_um3": {"400 to 700 nm": 22, "700 to 1350 nm": 2.8}, "mean_interband_ε2_from_800_to_2500_nm": 56}, "ground_state": {"method": "r²SCAN", "program": "dft", "energy_above_hull_meV_per_atom": 15, "magnetic_order": "none"}, "notes_on_the_results": {"notes": ["The free electrons' plasma energy is 4.71 eV (4.1 across c and 5.8 along c). The plasmon is given for light polarised along c, where the crystal conducts best. With the transitions between bands, the lowest plasmon lies at 11.51 eV, where that polarisation's ε₁ rises through zero and ε₂, with the free electrons' part, is 1.2.", "For light polarised along c, the ε₂ of the transitions between bands is already over 1 at 0.3 eV, the lowest energy that is looked at, so no onset is given. A clear window, in which it stays under 1 just above the plasmon, is looked for only where the plasmon lies under 5 eV.", "At 633 nm, depending on the polarisation, it reflects 73% across c and 78% along c, a contrast of 6 points by the unrounded values.", "The absorption of a small sphere of it in water has no strong, clear peak between 0.5 and 5 eV, but rises to 106 μm² per μm³ by 5 eV. The sphere's plasmon needs ε₁ near −3.5 and a small ε₂."]}, "run_times": {"this_property": ["r²SCAN single point with independent-particle optics (14 atoms, 338 k-points, 169-point k-mesh for the optics, 195 bands, k·p interpolation between the k-points): 2.4 min on 4 vCPUs (AMD EPYC)."]}}